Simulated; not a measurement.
{"property": "adsorption energy", "adsorbate": "Pt(MeCp)Me3", "adsorbate_name": "trimethyl(methylcyclopentadienyl)platinum", "adsorbate_formula": "C9H16Pt", "surface": "bare Pt(111)", "series": ["Adsorption of Pt(MeCp)Me3 on the close-packed faces of bare metals, changing the metal"], "definition": "The energy of the slab with one adsorbate, less those of the relaxed clean slab and the free adsorbate, so that a negative one means binding. It has no zero-point, thermal or spin–orbit term.", "method": "Plane-wave PAW DFT, with a dipole correction and Gaussian smearing of 0.2 eV, extrapolated to none. r²SCAN+rVV10 relaxed the slabs at a cutoff of 570 eV with a Γ-centred 3×3 mesh. rev-vdW-DF2 and vdW-DF2 each relaxed the lowest structure and its references again, with no search of its own (so a looser form may be lower in it) and with the slab scaled to its own lattice, at 510 eV (570 for vdW-DF2). The free adsorbate is in a box, at Γ with 0.01 eV of smearing, relaxed from a conformer that the learned potential OrbMol chose. The DFT code's cutoffs are the middle of a smooth edge, and its single points have its search for lower electronic states. The slab's runs have no spin.", "slab": "The slab was cut from the bulk crystal, with 4 atomic layers. The lowest 2 are held at the bulk's places. Its cell has 64 Pt, and one adsorbate on one side, which is 0.94 per nm².", "search": "The learned potential PET-MAD with D3 and another learned potential proposed poses from 240 starts and 48 further moves. DFT took a few steps in 15 trials, and went on to relax 4. The search was for the whole molecule, and didn't look for its reactions, whose products may lie much lower. One of DFT's starts was a structure from a separate study on the same slab. Whichever whole structure was lowest was relaxed further, with a tolerance of 0.005 eV/Å. A further search with PET-MAD, from 80 more starts, let the molecule's ligands slip on its metal, and DFT's trials include its best whole poses. Starts were put in contact, so a barrier may lie between the gas and a structure here.", "known_errors": "Against 16 measured energies of NH₃ and small organic molecules on Cu, Ag, Au and Pt, r²SCAN+rVV10 failed our check. It missed them by 0.22 eV on average (31% of their mean), always binding too strongly, and changes between like cases by 0.22 eV (42%). The other methods' errors in the energies were 11% in rev-vdW-DF2, 34% in vdW-DF2 and 55% in RPBE (4 cases). None of those adsorbates had Pt. Against the RPA on its own structures, on Cu, Ru, Mo and TiN, r²SCAN+rVV10 bound molecules more strongly by 0.42 eV on average (44%, in 38 cases), and atoms and radicals by 0.45 eV (12%, in 17). rev-vdW-DF2 did so by 21% and 13%. In 70 random cases, two searches that were at least as thorough as this one differed by over 0.05 eV in five (by up to 1.2 eV, or about 50%), and in a sixth only one of them found a minimum with the molecule whole. So a lower structure is missed in a few per cent or more. In 25 cases, 1.3 to 2 times the area moved the energy by 0.02 eV on average (1%), and 0.19 at most. On ten metallic faces two more held layers moved CO's and O's energies by 0.06 eV on average (2%), and by 0.13 at most.", "notes": ["A ligand has slipped or loosened, so that 4 of the molecule's 8 Pt–C bonds are still near a normal length.", "The energies here count from the unsheared slab, with the crystal's own stacking."], "doubts": ["Some of these results are doubtful; see the notes after them."], "adsorption_energy_eV": {"r²SCAN+rVV10": -2.82, "rev-vdW-DF2": -2.32, "vdW-DF2": null}, "why_null": {"vdW-DF2": "It didn't keep this form in that functional. It is split into C3H9Pt (bonded to the surface's Pt) and C6H7 (bonded to the surface's Pt). Within the adsorbate 5 Pt–C bonds opened."}, "agreement": "The 2 functionals agree on the sign. They span 0.50 eV, or 18% of r²SCAN+rVV10's value.", "in_r²SCAN+rVV10": {"geometry": {"about": "A bond here is a distance within 0.4 Å of the sum of two covalent radii, or 0.3 Å with H.", "binding": "Its Pt is bonded to 3 Pt of the surface; 4 of its C are each bonded to 1 Pt of the surface. Within the adsorbate 4 Pt–C bonds opened.", "bonds_to_the_surface": {"adsorbate Pt (which had bonds to 8 C) to surface Pt": {"ang": [2.62, 2.73, 2.77], "bond_index_ICOBI": [0.24, 0.21, 0.18]}, "adsorbate C (which had bonds to 2 C, 1 H and 1 Pt) to surface Pt": {"ang": [2.08, 2.12, 2.2], "bond_index_ICOBI": [0.58, 0.57, 0.4]}, "adsorbate C (which had bonds to 3 C and 1 Pt) to surface Pt": {"ang": [2.2], "bond_index_ICOBI": [0.37]}}, "height_of_its_lowest_C_over_the_outermost_Pt_ang": 2.04, "its_most_changed_bonds_free_and_adsorbed_ang": {"Pt–C": [[2.327, 4.648], [2.349, 4.599], [2.332, 3.378], [2.325, 3.359]], "C–C": [[1.413, 1.504], [1.431, 1.514], [1.428, 1.487], [1.434, 1.481]], "C–H": [[1.079, 1.094], [1.079, 1.093], [1.079, 1.088], [1.09, 1.098]]}, "largest_move_in_the_slab_but_for_H_ang": {"Pt": 0.25}, "shortest_distance_to_its_periodic_images_ang": 2.09}, "parts_of_the_energy_eV": {"straining_the_slab": 0.32, "straining_the_adsorbate": 5.35, "between_its_periodic_images_without_the_slab": 0.01, "joining_the_two_in_those_shapes": -8.5}, "rVV10's_term_within_the_whole_eV": -1.26, "bader_charges_e": {"net_on_the_adsorbate's_atoms": 0.26, "at_its_closest_bonds_before_and_after": {"adsorbate Pt (which had bonds to 8 C)": [0.55, 0.41], "adsorbate C (which had bonds to 2 C, 1 H and 1 Pt)": [-0.09, -0.04], "adsorbate C (which had bonds to 3 C and 1 Pt)": [-0.06, -0.04], "surface Pt": [-0.05, -0.06]}}, "dipole_of_the_free_adsorbate_debye": 1.8, "work_function_clean_and_covered_eV": [5.82, 4.33], "d_band_centre_of_the_clean_site_from_the_fermi_level_eV": {"Pt": -2.36}, "other_relaxed_structures": [{"binding": "3 of its C are each bonded to 1 Pt of the surface.", "closest_bonds": ["adsorbate C (which had bonds to 2 C, 1 H and 1 Pt) to surface Pt, 2.11 Å", "adsorbate C (which had bonds to 2 C, 1 H and 1 Pt) to surface Pt, 2.15 Å"], "energy_from_the_same_zero_eV": -1.66}, {"binding": "Its H is near enough to the surface's Pt for a long or partial bond.", "closest_bonds": ["adsorbate H (which had bonds to 1 C) to surface Pt, 2.00 Å"], "energy_from_the_same_zero_eV": -1.21}], "structure": {"about": "In Å, from the slab's nearest atom, with z along the outward normal.", "cell_ang": [[11.102, 0.0, 0.0], [-5.551, 9.615, 0.0], [0.0, 0.0, 28.0]], "adsorbate": ["Pt -2.56 1.71 2.13", "C 1.92 0.50 2.00", "C 2.03 1.98 2.14", "C 3.20 2.63 2.79", "C 0.71 2.54 2.21", "C -0.26 1.46 2.48", "C 0.44 0.21 2.02", "H 2.55 -0.10 2.66", "H 4.15 2.25 2.39", "H 3.18 2.39 3.87", "H 3.18 3.72 2.68", "H 0.55 3.55 2.56", "H -0.48 1.44 3.55", "H 0.16 -0.73 2.50", "C -2.29 3.24 3.51", "H -3.19 3.86 3.53", "H -1.45 3.84 3.16", "H -2.09 2.84 4.51", "C -4.51 1.81 2.91", "H -4.46 1.77 4.00", "H -5.09 0.97 2.52", "H -4.94 2.76 2.60", "C -2.56 0.16 3.53", "H -2.40 0.56 4.53", "H -3.51 -0.37 3.47", "H -1.75 -0.51 3.24"], "nearest_atoms_of_the_slab": ["Pt 0.00 0.00 0.00", "Pt 2.74 0.08 0.10", "Pt 1.41 2.59 0.12", "Pt 4.25 2.50 -0.12", "Pt -1.35 2.48 -0.05", "Pt -2.78 0.03 -0.01", "Pt -4.11 2.48 -0.03", "Pt -5.55 0.06 -0.07", "Pt 2.82 4.93 -0.07", "Pt 0.01 4.96 -0.07", "Pt 1.40 -2.38 -0.07", "Pt -1.38 -2.35 -0.06", "Pt -5.52 4.88 -0.06", "Pt -2.75 4.91 -0.04", "Pt 4.17 -2.32 -0.05"]}}, "as_the_other_functionals_relaxed_it": {"rev-vdW-DF2": {"lattice_longer_by_percent": 0.7, "bond_from_its_Pt_to_Pt_ang": 2.63}}, "orbital_levels_from_the_vacuum_eV": {"about": "An empty level within 1.2 eV of the vacuum is left out.", "r²SCAN+rVV10": {"free_adsorbate": {"highest_filled": -5.28}}}, "notes_on_the_results": {"doubts": ["It counts as whole, but has 4 Pt–C bonds stretched by over 18%, and so has gone part of the way to a reaction."]}, "runs_below": "They are those on the slab with its adsorbate, and any that ran out of memory. The references' had like inputs, and are left out with their warnings. The first steps were stopped after six on purpose, which the DFT code can call a failure.", "run_times": ["relaxations with a learned potential, and not DFT (90 atoms): 31 s on one shared H100.", "search for poses with the learned potential PET-MAD-S 1.6.0 and D3, 2 runs (90 atoms): 828 to 1,335 s each on 16 vCPUs (AMD EPYC, Intel Xeon).", "r²SCAN+rVV10 first steps from several poses in the DFT code, 4 runs (90 atoms): 558 to 4,581 s each on 8 vCPUs (AMD EPYC, Intel Xeon).", "r²SCAN+rVV10 relaxation, 5 runs (90 atoms): 600 to 1,385 s each on 8 vCPUs (AMD EPYC, AMD EPYC 9755).", "r²SCAN+rVV10 single point, 3 runs (90 atoms): 626 to 1,564 s each on 8 vCPUs (AMD EPYC 9755, Intel Xeon).", "rev-vdW-DF2 relaxation (90 atoms): 603 s on 8 vCPUs (AMD EPYC 9755).", "rev-vdW-DF2 single point (90 atoms): 212 s on 8 vCPUs (AMD EPYC 9755).", "vdW-DF2 relaxation (90 atoms): 1,544 s on 8 vCPUs (AMD EPYC 9755).", "vdW-DF2 single point (90 atoms): 181 s on 16 vCPUs (AMD EPYC 9755)."]}